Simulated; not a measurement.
{"formula": "ScPdGa", "space_group": "Pnma", "property": "vacancy", "of": {"defect": "Sc vacancy", "charge": 0}, "method": {"name": "r²SCAN supercell, relaxed in a fixed cell", "program": "dft", "known_error": "In 25 pure metals the vacancy's energy was 0.3 eV from the measured one on average and up to 1.1 eV off; no alloy or metallic compound was checked, and of magnetic compounds only two oxides, whose O vacancies were 0.3 and 0.9 eV too high."}, "notes": ["It is in a supercell of 48 atoms that repeats every 9.8 Å.", "In the compound the chemical potential of Sc is at most its element's, and wherever it is lower, the vacancy costs less by as much."], "caution": "Some of these results are doubtful; see the notes after them.", "values": {"formation_energy_with_its_atom_put_in_its_element_eV": 3.02, "the_same_with_no_atom_moved_eV": 3.23, "element_as": "hcp Sc (space group P6_3/mmc, ferromagnetic in r²SCAN, unlike the real metal; the moments lower that metal by about 40 meV per Sc atom)", "change_of_net_moment_muB": 0.0}, "structure": {"cell": {"a": 6.279, "b": 4.373, "c": 7.534}, "sites": [["Sc", "4c", -0.0088, 0.25, 0.2172], ["Pd", "4c", 0.23, 0.25, 0.5877], ["Ga", "4c", 0.299, 0.25, 0.9189]], "relaxed_in": "r²SCAN", "starting_structure": "a calculated one from the Materials Project"}, "ground_state": {"method": "r²SCAN", "program": "dft", "energy_above_hull_meV_per_atom": 0, "magnetic_order": "none"}, "notes_on_the_results": {"notes": ["Relaxing moves the nearest atoms: 6 Pd by between 0.15 Å inwards and 0.13 Å outwards; 6 Ga by 0.10 to 0.21 Å inwards; 2 Sc by 0.17 Å inwards on average. The only distance that shortens by 0.4 Å or more, to under 3.6 Å, is Ga–Pd, from 3.57 to 3.09 Å.", "One Sc lies 6.3 Å away, about as far as the supercell reaches, yet its bond to one Ga, which is 4.9 Å from the defect, goes from 2.96 to 3.09 Å. So the distortion may be that of the defect and its copies together, and a lone one's may differ. A learned potential (PET-OMat) gave DFT its first guess, and found no other low minimum by pushing the atoms around this vacancy.", "The remaining notes are on the crystal's structure and ground state.", "Learned potentials relaxed some other structures of this formula and put them higher, and DFT didn't calculate them, so one may still be lower."]}, "run_times": {"this_property": ["The learned potential PET-OMat, relaxations of a supercell with a vacancy (47 atoms, 1 defect position): 32 s on 16 vCPUs (AMD EPYC).", "r²SCAN relaxation in a fixed cell, 2 runs (3×3×3 k-mesh, 5 steps): 36 s (47 atoms) and 2.1 min (48 atoms) on 16 vCPUs.", "r²SCAN single point, 4 runs (47 atoms): from 49 s (3×3×3 k-mesh) to 5.1 min (192 k-points) on 16 vCPUs (Intel Xeon), summing to 9.9 min.", "r²SCAN single point, 2 runs (12 atoms): 10 s (108 k-points) and 26 s (768 k-points) on 4 vCPUs (Intel Xeon 6975P-C).", "Together these used 3.5 vCPU-hours.", "Its runs, timed or not, include those on the perfect crystal, but not any shared ones behind its element's energy."]}}